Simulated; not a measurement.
{"formula": "Cu4SbP10", "space_group": "R3m", "property": "electric field gradients and quadrupole couplings", "method": {"name": "r²SCAN", "program": "dft", "known_error": "In our tests on 74 crystals, 83 quadrupole couplings of various elements lay typically 10% from the measured ones, and within 25% four times in five, though small ones can be far off."}, "notes": ["The gradients are for atoms at rest. Vzz is the tensor's principal value of largest size. A coupling is the size of eQVzz/h, for the isotope's tabulated quadrupole moment Q (Stone, IAEA, INDC(NDS)-0833, 2021). A site's number counts its element's sites in the structure's order.", "Spin–orbit coupling is left out, which can move the gradients at and beside Sb. In our tests it moved some heavy elements' by next to nothing, and Bi's in Bi₂Se₃ by over half."], "caution": "Some of these results are doubtful; see the notes after them.", "structure": {"cell": {"a": 7.277, "c": 17.674}, "sites": [["Cu", "3a", 0, 0, 0], ["Cu", "9b", 0.1668, 0.8332, 0.4627], ["Sb", "3a", 0, 0, 0.564], ["P", "3a", 0, 0, 0.1271], ["P", "9b", 0.1618, 0.8382, 0.3354], ["P", "9b", 0.1692, 0.8308, 0.9584], ["P", "9b", 0.1703, 0.8297, 0.835]], "relaxed_in": "r²SCAN", "starting_structure": "a calculated one, made by putting other elements into a structure from the Materials Project or the Crystallography Open Database and relaxing it with the learned potential PET-OMat"}, "values": {"sites": {"Cu1": {"Vzz_1e21_V_per_m2": -0.82, "asymmetry": 0.0, "Vzz_axis": "along c (towards a neighbouring P)", "isotope": "63Cu", "quadrupole_coupling_size_MHz": 4.37, "highest_NQR_line_MHz": 2.19}, "Cu2": {"Vzz_1e21_V_per_m2": 6.42, "asymmetry": 0.23, "Vzz_axis": "at 72° to its shortest bond (to P)", "isotope": "63Cu", "quadrupole_coupling_size_MHz": 34.2, "highest_NQR_line_MHz": 17.2}, "Sb": {"Vzz_1e21_V_per_m2": null}, "P1": {"Vzz_1e21_V_per_m2": -7.8, "asymmetry": 0.0}, "P2": {"Vzz_1e21_V_per_m2": -6.58, "asymmetry": 0.76}, "P3": {"Vzz_1e21_V_per_m2": -7.74, "asymmetry": 0.16}, "P4": {"Vzz_1e21_V_per_m2": -8.38, "asymmetry": 0.8}}}, "ground_state": {"method": "r²SCAN", "program": "dft", "energy_above_hull_meV_per_atom": 25, "magnetic_order": "none"}, "notes_on_the_results": {"notes": ["In 10²¹ V/m², Vzz comes out as +0.43 (asymmetry 0.00) at Sb. That isn't given as a value, since it changes much with the k-points.", "By Löwdin's projections, Cu1's d orbitals hold 9.71 electrons, and dxy + dx²−y² − (dxz + dyz)/2 − dz² is −0.01, with z along the axis of Vzz; Cu2's d orbitals hold 9.71 electrons, and dxy + dx²−y² − (dxz + dyz)/2 − dz² is −0.04, with z along the axis of Vzz. These counts move charge from anions to cations, so they compare only between sites with like neighbours, and to about 0.03 electron. A positive imbalance makes Vzz more positive, but uneven p orbitals, which aren't counted, often outweigh it.", "At P1, P2, P3 and P4, a coarser mesh of k-points may change the gradient by up to a quarter, or by 0.04 × 10²¹ V/m² where it is small.", "Where the asymmetry is near 1, Vzz's sign and axis say little."]}, "run_times": {"this_property": ["r²SCAN single point with electric field gradients (15 atoms, 9×9×9 k-mesh): 23 s on 16 vCPUs (AMD EPYC).", "r²SCAN single point with electric field gradients (15 atoms, 7×7×7 k-mesh): 28 s on 4 vCPUs (AMD EPYC).", "r²SCAN single point (15 atoms, 7×7×7 k-mesh): 39 s on 4 vCPUs (AMD EPYC).", "Together these used 11 vCPU-minutes."]}}